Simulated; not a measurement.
{"formula": "CsKZnH4", "space_group": "Cmcm", "property": "relaxed structure and formation energy", "method": {"name": "r²SCAN", "program": "dft", "known_error": "On compounds other than oxides and halides in our tests, it missed measured formation enthalpies by 0.06 eV per atom and volumes by 1.6% on average. Its competing phases and elements may have used any of our builds. Put on one zero, their energies agreed within 0.13 meV per atom in nine of ten, but about one magnetic run in fifty ended in another state."}, "notes": ["A learned potential took the relaxation's first steps, and DFT finished it. No distortion of lower symmetry was looked for, except any that an order of spins or orbitals brings, so the crystal may be unstable against one.", "The hull is built from a list of measured and predicted phases of these elements, in the same method. Most of those were relaxed by a learned potential and then loosely by DFT, which in a few left the potential's cell as it was.", "The formation energy leaves out zero-point energy, which matters with so much hydrogen.", "A label such as H1 counts that element's sites, in the structure's order.", "The formation energy is relative to bcc Cs, bcc K, hcp Zn and H₂ molecules.", "Our list of phases has no other structure of this formula, so none was compared.", "The gap in r²SCAN is typically 20 to 30% too narrow, by our tests."], "structure": {"cell": {"a": 5.478, "b": 10.171, "c": 10.434}, "sites": [["Cs", "4a", 0, 0, 0], ["K", "4c", 0, 0.2904, 0.25], ["Zn", "4c", 0, 0.6226, 0.25], ["H", "8f", 0, 0.2852, 0.6197], ["H", "8g", 0.242, 0.5301, 0.25]], "relaxed_in": "r²SCAN", "before_relaxation": {"source": "a calculated one from the Alexandria database", "space_group": "Cmcm", "cell": {"a": 5.487, "b": 10.245, "c": 10.341}, "sites": [["Cs", "4a", 0, 0, 0], ["K", "4c", 0, 0.295, 0.25], ["Zn", "4c", 0, 0.6265, 0.25], ["H", "8f", 0, 0.2814, 0.617], ["H", "8g", 0.2424, 0.5316, 0.25]]}}, "values": {"formation_energy_eV_per_atom": -0.283, "energy_above_hull_meV_per_atom": 52, "cohesive_energy_eV_per_atom": 2.05, "band_gap_eV": 3.84, "gap_is_direct": true, "least_direct_gap_eV": 3.84, "density_g_per_cm3": 2.76, "volume_Å3_per_atom": 20.76, "magnetic_order": "none", "dimensions_of_bonding": 3, "is_polar": false, "nearest_neighbours_Å": {"Zn–H": 1.63, "K–H": 2.77, "Cs–H": 2.98}, "neighbours": {"Cs": "6 H (4 at 2.98 and 2 at 3.16 Å)", "K": "8 H (2 at 2.77, 2 at 3.00 and 4 at 3.15 Å)", "Zn": "4 H (2 at 1.63 and 2 at 1.65 Å) [ZnH₄ tetrahedron]", "H1": "1 Zn at 1.65 Å, 2 K at 3.15 Å and 1 Cs at 3.16 Å", "H2": "1 Zn at 1.63 Å, 2 K at 2.77 and 3.00 Å and 2 Cs at 2.98 Å"}, "shortest_distances_of_other_pairs_Å": {"K–Zn": 3.23, "Cs–K": 3.94, "Cs–Zn": 3.98}, "lowest_mixture_of_other_formulas": [{"formula": "Cs2ZnH4", "space_group": "Pnma", "share_of_atoms": 0.5, "formation_energy_eV_per_atom": -0.343, "structure_is_from": "the Materials Project"}, {"formula": "K2ZnH4", "space_group": "Pnma", "share_of_atoms": 0.5, "formation_energy_eV_per_atom": -0.327, "structure_is_from": "the Materials Project"}], "energy_above_that_mixture_meV_per_atom": 52}, "notes_on_the_results": {"notes": ["No moments survive from a start with parallel spins.", "The band gap is direct, at the zone-boundary point k = (0, 1, 0). Here k is in the reciprocal axes of the conventional cell."]}, "run_times": {"relaxation_and_ground_state": ["The learned potential PET-MAD, first guess at the structure, which DFT may not use (14 atoms): 11 s on 4 vCPUs (Intel Xeon).", "r²SCAN single point, 2 runs (14 atoms): 14 s (144 k-points) and 15 s (48 k-points, spin-polarised) on 4 vCPUs (Intel Xeon).", "r²SCAN relaxation (14 atoms, 48 k-points, 5 steps): 17 s on 4 vCPUs (Intel Xeon).", "r²SCAN single point with band energies (14 atoms, 48 k-points, bands at 56 k-points): 8 s on 16 vCPUs (Intel Xeon).", "r²SCAN single point with band energies (14 atoms, 48 k-points, bands at 4 k-points): 9 s on 4 vCPUs (Intel Xeon).", "Together these used 6.5 vCPU-minutes."]}}